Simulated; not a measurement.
{"formula": "Fe3Ga", "space_group": "Fm-3m", "property": "relaxed structure and ground state", "method": {"name": "r²SCAN", "program": "VASP 6.6.1", "in_general": "The crystal is relaxed with density functional theory in VASP, a plane-wave PAW code, using r²SCAN, a meta-GGA functional, with spin. DFT starts from a learned potential's guess (PET-MAD or PET-OMat) where that lies near the starting structure, and from the starting structure too where the guess goes far. A few collinear magnetic orders are tried wherever a moment survives, and the relaxation keeps the starting symmetry unless such an order lowers it. All this is at 0 K, for perfectly ordered crystals, without zero-point energy, spin–orbit coupling, a Hubbard U or long-range dispersion forces. VASP gives the energies, forces and stresses, and our own optimiser moves the atoms and the cell, with the stress corrected for the finite cutoff.", "caveats": ["In our tests r²SCAN made most magnetic metals' net moments too large, a few by over half. A weak moment can be several times too large, and even a large one may not be real.", "r²SCAN puts the magnetic metals Cr, Fe and Co too low in energy beside many of their compounds, so one that has been made can seem unstable, most of all where that element is among its competing phases. In our tests, the formation energies of CoSb, Co₂P, Zr₂Co, HfCo₂, FeGe, FeSi and Cr₃Si lay about 0.1 to 0.2 eV per atom above measured ones, but those of Pt's alloys with Cr or Fe (CrPt₃, FePt, FePt₃ and Fe₃Pt) lay about as far below.", "Fe–Ga crystals of this composition are usually body-centred cubic, and only partly ordered. This is their fully ordered form, in Fm-3m, with the same cubic axes."]}, "notes": ["r²SCAN puts the magnetic metals Cr, Fe and Co too low in energy beside many of their compounds, so one that has been made can seem unstable, most of all where that element is among its competing phases. In our tests, the formation energies of CoSb, Co₂P, Zr₂Co, HfCo₂, FeGe, FeSi and Cr₃Si lay about 0.1 to 0.2 eV per atom above measured ones, but those of Pt's alloys with Cr or Fe (CrPt₃, FePt, FePt₃ and Fe₃Pt) lay about as far below.", "In our tests r²SCAN made most magnetic metals' net moments too large, a few by over half. A weak moment can be several times too large, and even a large one may not be real."], "structure": {"cell": {"a": 5.789}, "sites": [["Fe", "4a", 0, 0, 0], ["Fe", "8c", 0.25, 0.25, 0.25], ["Ga", "4b", 0.5, 0.5, 0.5]], "relaxed_in": "r²SCAN", "starting_structure": "a calculated one from the Materials Project", "before_relaxation": {"space_group": "Fm-3m", "cell": {"a": 5.783}, "sites": [["Fe", "4a", 0, 0, 0], ["Fe", "8c", 0.25, 0.25, 0.25], ["Ga", "4b", 0.5, 0.5, 0.5]]}}, "values": {"volume_Å3_per_atom": 12.13, "density_g_per_cm3": 8.12, "formation_energy_eV_per_atom": -0.059, "cohesive_energy_eV_per_atom": 4.27, "band_gap_eV": 0.0, "magnetic_order": "ferromagnetic", "net_spin_moment_μB_per_formula_unit": 7.63, "largest_atomic_spin_moment_μB": 2.7}, "notes_on_the_results": {"notes": ["Relaxed Fe₃Ga: space group Fm-3m, 4 atoms in the primitive cell, 12.13 Å³ per atom, 8.12 g/cm³", "Neighbours: Fe1 has 8 Fe at 2.51 Å and 6 Ga at 2.89 Å. Fe2 has 10 Fe (4 at 2.51 and 6 at 2.89 Å) and 4 Ga at 2.51 Å. Ga has 14 Fe (8 at 2.51 and 6 at 2.89 Å).", "Formation energy: −0.059 eV per atom, from ferromagnetic bcc Fe (space group Im-3m) and α-Ga (space group Cmce).", "Magnetism: ferromagnetic, with a net moment of 7.63 μB per formula unit (μ₀M = 1.833 T). The moments within atomic spheres, whose radii are about 0.4 of each atom's shortest bond and so grow with it, are Fe1 2.65, Fe2 2.70, Ga −0.09 μB.", "This is the lowest state found from nine collinear starts. On the structure relaxed from parallel spins, rougher runs with fewer k-points give the states these energies in meV per Fe, by the share of pairs that are opposed: parallel, 0; 1/4 of Fe1–Fe2 at 2.51 Å and 1/3 of Fe2–Fe2 at 2.90 Å, +98; 1/4 of Fe1–Fe2 at 2.51 Å and half of Fe2–Fe2 at 2.90 Å, +128; all of Fe1–Fe2 at 2.51 Å and none of Fe2–Fe2 at 2.90 Å, +423. With each relaxed and with the full k-points, the best other state of this shape lies 111 meV per Fe higher. One opposed order ends in a cell of another shape, which differs from this one by a strain of up to 12%, and lies 56 meV per Fe above this state. That isn't a coupling of the spins, and isn't counted as one. An order that turns over less often, as with two layers up and two down, or unevenly, as with one spin in four, lies closer to parallel spins, at +56 meV per Fe with the full k-points, but isn't counted as the best other state. The list leaves out further states, from +139 up.", "Band gap (r²SCAN): none, so it is a metal. The density of states at the Fermi level, averaged over about 0.1 eV, is 1.19 per eV per atom. Its spin polarisation is 72%, in favour of the minority spin."]}, "run_times": {"this_calculation": ["VASP, r²SCAN single point, 9 runs (light settings): from 46 s (4 atoms, 5×5×5 k-mesh, spin-polarised) to 58 min (8 atoms, 256 k-points, spin-polarised) on 4 vCPUs, summing to 90 min.", "VASP, r²SCAN single point, 3 runs (spin-polarised): from 11 min (16 atoms, 128 k-points, light settings) to 2.1 h (16 atoms, 240 k-points) on 16 vCPUs (AMD EPYC), summing to 3.0 h.", "The learned potential PET-OMat, finite-difference Hessian to precondition DFT's relaxation, 6 runs: from 8 s (4 atoms) to 13 s (8 atoms) on 4 vCPUs (AMD EPYC), summing to 65 s.", "VASP, r²SCAN relaxation (4 atoms, 432 k-points, spin-polarised, 3 steps): 4.1 min on 4 vCPUs (Intel Xeon).", "VASP, r²SCAN relaxation, 5 runs (spin-polarised): from 7.5 min (4 atoms, 13×13×13 k-mesh, 3 steps) to 2.5 h (16 atoms, 108 k-points, 10 steps) on 16 vCPUs, summing to 4.5 h.", "VASP, r²SCAN single point with band energies (4 atoms, 13×13×13 k-mesh, bands at 96 k-points, spin-polarised): 2.3 min on 16 vCPUs (AMD EPYC).", "Together these used 128 vCPU-hours."]}}